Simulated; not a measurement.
{"formula": "Li6Gd(BO3)3", "space_group": "P2_1/c", "property": "altermagnetism and spin splitting", "method": {"name": "r²SCAN", "program": "dft", "known_error": "Its classing of a given order agreed with a second analysis for all 137 antiferromagnets in our tests, so it is as sure as the calculated order and structure."}, "notes": ["These values belong to the calculated collinear order, which may well not be the real one, and another order would have others.", "The remaining notes are on the crystal's structure and ground state.", "The gap in r²SCAN is typically 20 to 30% too narrow, by our tests.", "r²SCAN can choose the wrong magnetic order, or give one to a crystal that really has none."], "caution": "Some of these results are doubtful; see the notes after them.", "structure": {"cell": {"a": 7.207, "b": 16.4, "c": 6.672, "beta": 105.39}, "sites": [["Li", "4e", 0.0588, 0.2042, 0.0479], ["Li", "4e", 0.0463, 0.5298, 0.1704], ["Li", "4e", 0.1933, 0.0346, 0.0556], ["Li", "4e", 0.2141, 0.7056, 0.8664], ["Li", "4e", 0.362, 0.5518, 0.9193], ["Li", "4e", 0.4288, 0.5031, 0.3243], ["Gd", "4e", 0.4194, 0.1898, 0.8477], ["B", "4e", 0.058, 0.1142, 0.6882], ["B", "4e", 0.2121, 0.6199, 0.4981], ["B", "4e", 0.4158, 0.1344, 0.3382], ["O", "4e", 0.0351, 0.5874, 0.4126], ["O", "4e", 0.0738, 0.1971, 0.726], ["O", "4e", 0.1072, 0.5772, 0.9245], ["O", "4e", 0.221, 0.0676, 0.7707], ["O", "4e", 0.2368, 0.7015, 0.5544], ["O", "4e", 0.3472, 0.1839, 0.1667], ["O", "4e", 0.3777, 0.5729, 0.538], ["O", "4e", 0.4135, 0.0521, 0.3236], ["O", "4e", 0.5035, 0.6728, 0.9733]], "relaxed_in": "r²SCAN", "starting_structure": "a measured one from the Crystallography Open Database"}, "values": {"is_altermagnet": false, "largest_spin_moment_within_a_sphere_μB": 6.87, "best_other_order_less_best_altermagnet_meV_per_magnetic_atom": 0.0}, "ground_state": {"method": "r²SCAN", "program": "dft", "energy_above_hull_meV_per_atom": 6, "magnetic_order": "antiferromagnetic", "kind_of_order_is_decided_in_this_method": false}, "notes_on_the_results": {"notes": ["In the calculated order, spins are opposed in all of the Gd–Gd pairs at 3.88 Å. The real crystal's pattern can be another.", "It isn't an altermagnet, since an inversion takes one spin's atoms to the other's, which makes the two spins' bands the same at every k-point. Of the orders that were searched, the best altermagnet lies within 0.5 meV per Gd of it, which is too close to rank. That compares the best order of each sort on the structure and k-points of the search's rougher runs, and so leaves out what each gains by relaxing. The two oppose about the same shares of the near pairs of spins, so a list of orders by those shares may show them as one.", "The remaining notes are on the crystal's structure and ground state.", "The magnetic order is undecided, since the lowest states are too close to rank with confidence.", "The gap depends on the order: in r²SCAN and on the same k-points, another state, with a net moment of 3.5 μB per formula unit, has a gap that is 0.06 eV narrower."]}}